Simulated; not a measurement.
{"formula": "RhSi3P3", "space_group": "P1", "property": "effective masses", "method": {"name": "r²SCAN without spin–orbit coupling or phonons, as the bare bands' conductivity masses, averaged over each edge's carriers at 300 K", "program": "The DFT code and BoltzTraP2 26.3.1", "known_error": "We have no test on the edges of a gap that may lie between d levels, whose masses depend strongly on the functional."}, "notes": ["A carrier's mass is the harmonic mean over directions.", "The distance to the next band is the least at one k-point, among the states within 0.1 eV of the edge.", "Coordinates of k are in the reciprocal axes of the conventional cell."], "caution": "Some of these results are doubtful; see the notes after them.", "structure": {"cell": {"a": 4.895, "b": 4.915, "c": 5.513, "alpha": 108.88, "beta": 108.25, "gamma": 94.96}, "sites": [["Rh", "1a", 0, 0, 0], ["Si", "1a", 0.4031, 0.4073, 0.134], ["Si", "1a", 0.5843, 0.5987, 0.8643], ["Si", "1a", 0.7112, 0.1564, 0.6594], ["P", "1a", 0.1497, 0.7062, 0.6484], ["P", "1a", 0.2917, 0.8369, 0.3525], ["P", "1a", 0.8386, 0.2897, 0.3452]], "relaxed_in": "r²SCAN", "starting_structure": "a calculated one from the Alexandria database"}, "values": {"electron_mass_mₑ": 0.4, "electron_masses_by_direction_mₑ": {"at 25° from [011]": 0.23, "at 22° from [110]": 0.51, "at 11° from [1−11]": 0.89}, "electron_density_of_states_mass_mₑ": 1.4, "effective_density_of_conduction_states_at_300_K_per_cm3": 4.2e+19, "conduction_bottom_at": "near k = (0.14, 0.07, 0.38)", "distance_to_the_next_conduction_band_eV": 0.26, "hole_mass_mₑ": 0.28, "hole_masses_by_direction_mₑ": {"at 22° from [110]": 0.12, "at 24° from the normal to the ab plane": 0.52, "at 17° from [1−1−1]": 4.1}, "hole_density_of_states_mass_mₑ": 0.85, "effective_density_of_valence_states_at_300_K_per_cm3": 2e+19, "valence_top_at": "near k = (0.1, 0.46, −0.56)", "distance_to_the_next_valence_band_eV": 0.35}, "ground_state": {"method": "r²SCAN", "program": "dft", "energy_above_hull_meV_per_atom": 115, "magnetic_order": "none"}, "notes_on_the_results": {"notes": ["A check of the slopes at some points suggests that the interpolation makes the electrons about 8% too heavy.", "The remaining notes are on the crystal's structure and ground state.", "The crystal lies 115 meV per atom above another structure of this formula, one from our own calculations in space group Cm.", "At its size, the gap in r²SCAN is typically 20 to 40% too narrow, by our tests, and can be under half the real one."]}, "run_times": {"this_property": ["r²SCAN single point with band energies, 5 runs (7 atoms, 240 k-points): from 10 s (bands at 246 k-points) to 14 s (bands at 320 k-points) on 16 vCPUs (AMD EPYC), summing to 58 s.", "r²SCAN single point with band energies (7 atoms, 240 k-points, bands at 1 k-point): 17 s on 4 vCPUs (AMD EPYC).", "BoltzTraP2, band interpolation and Boltzmann transport (7 atoms, 5 bands, 756 irreducible k-points): 15 s on 4 vCPUs (AMD EPYC).", "Together these used 18 vCPU-minutes."]}}